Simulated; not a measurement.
{"formula": "Tl2Cr2SnS6", "space_group": "P-31m", "property": "effective masses", "method": {"name": "r²SCAN without spin–orbit coupling or phonons, as the bare bands' conductivity masses, averaged over each edge's carriers at 300 K", "program": "The DFT code and BoltzTraP2 26.3.1", "known_error": "We have no test on magnets, whose masses depend strongly on the functional."}, "notes": ["A carrier's mass is the harmonic mean over directions.", "The distance to the next band is the least at one k-point, among the states within 0.1 eV of the edge.", "Spin–orbit coupling on its heavy atoms can change the masses markedly.", "The moments are held in their order, which a real crystal may have lost at 300 K. Another order, even of nearly the same energy, can halve or double a heavy mass.", "The remaining notes are on the crystal's structure and ground state.", "r²SCAN can choose the wrong magnetic order, or give one to a crystal that really has none."], "caution": "The crystal's structure or ground state is in some doubt; see the notes after the results.", "structure": {"cell": {"a": 6.252, "c": 7.656}, "sites": [["Tl", "2c", "1/3", "2/3", 0], ["Cr", "2d", "1/3", "2/3", 0.5], ["Sn", "1b", 0, 0, 0.5], ["S", "6k", 0.3481, 0, 0.3251]], "relaxed_in": "r²SCAN", "starting_structure": "a calculated one from the Open Quantum Materials Database"}, "values": {"electron_mass_mₑ": 0.51, "electron_masses_by_direction_mₑ": {"in the ab plane": 0.54, "along c": 0.45}, "electron_density_of_states_mass_mₑ": 0.78, "effective_density_of_conduction_states_at_300_K_per_cm3": 1.7e+19, "distance_to_the_next_conduction_band_of_its_spin_eV": 0.35, "hole_mass_mₑ": 0.53, "hole_masses_by_direction_mₑ": {"in the ab plane": 2.8, "along c": 0.2}, "hole_density_of_states_mass_mₑ": 1.1, "effective_density_of_valence_states_at_300_K_per_cm3": 3e+19, "distance_to_the_next_valence_band_of_its_spin_eV": 0.07}, "ground_state": {"method": "r²SCAN", "program": "dft", "energy_above_hull_meV_per_atom": 1, "magnetic_order": "antiferromagnetic"}, "notes_on_the_results": {"notes": ["The magnetic cell is twice as large as the crystal's primitive cell. That folds the bands, so the next band can be the same one, brought from another wavevector.", "The remaining notes are on the crystal's structure and ground state.", "The crystal's relaxation began in space group P-3 with 11 atoms in the primitive cell, and ended within 0.03 Å of the higher symmetry of space group P-31m.", "In its magnetic order, a distortion shifts atoms by up to 0.01 Å, which is averaged out in the structure that is given.", "Without a U, the gap in r²SCAN of a compound with moments on an open d shell can be several times too narrow."]}, "run_times": {"this_property": ["r²SCAN single point with band energies, 7 runs (22 atoms, 72 k-points, spin-polarised): from 31 s (bands at 1 k-point) to 3.1 min (bands at 320 k-points) on 16 vCPUs, summing to 12 min.", "BoltzTraP2, band interpolation and Boltzmann transport (22 atoms, 10 bands, 757 irreducible k-points): 24 s on 4 vCPUs (Intel Xeon).", "Together these used 3.3 vCPU-hours."]}}